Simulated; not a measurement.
{"material": "HfSi₂ on 6H-SiC(0001)", "family": "contacts to silicon carbide", "design": {"semiconductor": "6H-SiC", "face": "(0001)", "contact": "HfSi2"}, "name": "HfSi₂ on 6H-SiC(0001)", "semiconductor": "6H-SiC", "semiconductor_face": "(0001)", "contact": "HfSi2", "contact_structure": "C49", "contact_space_group": "Cmcm", "spin": "none, so any magnetic order is left out", "terminating_element": null, "segregated_element": null, "method": "Periodic cells of alternating semiconductor and contact, each with two interfaces and its own orientation of the contact, which takes the strain. The learned potential PET-MAD chose each cell's endings and arrangement. Our DFT code then relaxed all but the semiconductor's middle in r²SCAN (PAW, 480 eV). A barrier joins r²SCAN's Fermi level to the bulk's HSE06 band edges through the electrostatic potential in that middle, with spin–orbit coupling in the valence edge. It is the named face's, and the interface energy is the mean of that face's and the opposite one's. The interface energy is against the bulk semiconductor and the strained contact, whose strain energy is the learned potential's, at the chemical potentials given, and against the pure element for any added atoms. A relaxation has settled once its forces are under 0.12 eV/Å and the next step promises under 0.03 eV, or once they are under 0.35 eV/Å and two steps have gained under 0.03 eV.", "check_against_measurements": {"summary": "This method failed its comparison with measurements on such contacts. Against 8 published barriers of cleanly laid or reacted contacts on bare 6H-SiC, it was 0.39 eV off (root mean square), and 0.18 eV too high on average. Seven more, on oxygen-covered 3C-SiC, were 0.71 eV too low. Over all 15, the difference between two contacts was 0.51 eV off, which is worse than the 0.41 eV of predicting none, and had the right sign in only 12 of 23 pairs that differ by 0.2 eV or more. Most compounds, and interface energies, are unchecked. The calculated gaps are 0.11 to 0.14 eV under the measured ones in Hara's thesis (Kyoto University). So these values are this method's, and aren't known to be a real contact's.", "properties": {}}, "notes": ["with one cell, the barrier is that of the arrangement found, and another search could give a different one", "on this polar face the barrier is rough, as the potential's slope in the semiconductor's middle is followed in a straight line to the face", "every interface is clean and at 0 K; the search lets the outer 3 to 4 Å of each crystal mix, which for a reactive metal can take up most or all of the contact, as that may be only 11 Å thick", "the search is short and can miss the lowest arrangement, and the barriers have no image lowering or band bending", "the k-mesh is shifted to leave out the zone's centre, so states at a band's very edge aren't sampled; a negative barrier means that the Fermi level lies in the band, and its size is rough", "VASP supplied the band edges' small steps from the k-mesh to the true extrema, and the spin–orbit shift", "the search could add or remove outer atoms, so the element that meets the contact needn't be the one that usually ends this face"], "electron_barrier_eV": 1.08, "hole_barrier_eV": 1.83, "hse06_band_gap_eV": 2.91, "interface_energy_J_per_m2": 1.69, "values_are": "means over the cells", "cells_without_a_result": 0, "barrier_standard_error_eV": 0.27, "barrier_standard_error_is": "from the 0.27 eV by which such a contact's cells usually scatter", "chemical_potentials_against_the_elements_eV": {"Si": -0.36, "C": -0.36, "Hf": -0.98}, "cells": [{"contact_face": "(010)", "contact_strains_percent": [3.3, -0.6], "area_angstrom2": 41.0, "formula": "C45Hf12Si68", "electron_barrier_eV": 1.08, "hole_barrier_eV": 1.83, "interface_energy_J_per_m2": 1.69, "rough_electron_barrier_at_the_opposite_face_eV": 1.44, "k_mesh": [6, 4, 1], "largest_force_eV_per_angstrom": 0.064, "relaxation_settled": true, "thickest_mixed_layer_angstrom": 0.0, "contact_atoms": 35, "contact_atoms_over_3.6_angstrom_from_the_semiconductors": 24, "structure_from_the_learned_potential": {"lattice_angstrom": [[0.0, 5.329, 0.0], [-7.692, -2.664, 0.0], [-1.688, 0.785, 37.286]], "species": ["Hf", "Hf", "Hf", "Si", "Si", "Si", "Si", "Si", "Si", "Hf", "Hf", "Hf", "C", "C", "C", "C", "C", "Si", "Si", "Si", "Si", "Si", "C", "C", "C", "C", "C", "Si", "Si", "Si", "Si", "Si", "C", "C", "C", "C", "C", "Si", "Si", "Si", "Si", "Si", "C", "C", "C", "C", "C", "Si", "Si", "Si", "Si", "Si", "C", "C", "C", "C", "C", "Si", "Si", "Si", "Si", "Si", "C", "C", "C", "C", "C", "Si", "Si", "Si", "Si", "Si", "C", "C", "C", "C", "C", "Si", "Si", "Si", "Si", "Si", "C", "C", "C", "C", "C", "Si", "Si", "Si", "Si", "Si", "C", "C", "C", "C", "C", "Si", "Si", "Si", "Si", "Si", "Si", "Si", "Si", "Si", "Si", "Hf", "Hf", "Hf", "Si", "Si", "Si", "Si", "Si", "Si", "Hf", "Hf", "Hf", "Si", "Si", "Si", "Si", "Si", "Si"], "cartesian_positions_angstrom": [[-7.275, 1.021, -15.346], [-2.166, 1.016, -15.346], [-4.718, 3.678, -15.346], [-7.281, -1.632, -14.642], [-2.158, 3.69, -14.606], [-4.712, 0.996, -14.539], [-0.86, -0.269, -13.133], [-3.484, 2.476, -13.068], [-5.983, -0.425, -13.045], [-0.93, 2.417, -12.303], [-6.041, 2.205, -12.296], [-3.343, -0.118, -12.196], [-1.579, 0.944, -10.456], [-4.63, 0.883, -10.433], [-7.664, 0.85, -10.42], [-3.054, 3.636, -10.425], [-6.157, -1.888, -10.326], [-3.1, 1.844, -9.814], [-1.505, 4.479, -9.809], [-4.657, -0.923, -9.776], [-7.661, -0.949, -9.761], [-6.156, 1.699, -9.67], [-3.084, 1.797, -7.899], [-1.529, 4.458, -7.895], [-4.617, -0.888, -7.871], [-0.006, 1.769, -7.865], [-6.153, 1.751, -7.811], [-3.074, 0.013, -7.265], [-1.544, 2.676, -7.259], [-4.61, 2.666, -7.231], [-0.005, 5.326, -7.226], [-6.155, -0.022, -7.215], [-6.155, -0.008, -5.331], [-3.077, 0.004, -5.359], [-4.614, 2.666, -5.34], [-0.003, -0.0, -5.337], [-1.541, 2.668, -5.356], [-0.005, 1.776, -4.718], [-4.611, -0.888, -4.72], [-6.154, 1.776, -4.719], [-1.542, 4.442, -4.723], [-3.075, 1.777, -4.724], [0.0, 1.776, -2.831], [-4.615, -0.888, -2.831], [-6.153, 1.776, -2.831], [-1.538, 4.441, -2.831], [-3.077, 1.776, -2.831], [-1.538, 0.888, -2.204], [-6.153, -1.776, -2.204], [0.0, 3.553, -2.204], [-3.077, 3.553, -2.204], [-4.615, 0.888, -2.204], [-1.538, 0.888, -0.317], [-6.153, -1.776, -0.317], [0.0, 3.553, -0.317], [-3.077, 3.553, -0.317], [-4.615, 0.888, -0.317], [-6.153, 0.0, 0.314], [-3.077, 0.0, 0.314], [-4.615, 2.664, 0.314], [0.0, 0.0, 0.314], [-1.538, 2.664, 0.314], [-6.153, 0.0, 2.206], [-3.077, 0.0, 2.206], [-4.615, 2.664, 2.206], [0.0, 0.0, 2.206], [-1.538, 2.664, 2.206], [-1.538, 0.888, 2.831], [-6.153, -1.776, 2.831], [0.0, 3.553, 2.831], [-3.077, 3.553, 2.831], [-4.615, 0.888, 2.831], [-1.538, 0.888, 4.724], [-6.154, -1.776, 4.724], [0.0, 3.553, 4.72], [-3.078, 3.554, 4.72], [-4.613, 0.889, 4.72], [-0.0, 1.78, 5.348], [-4.616, -0.886, 5.346], [-6.152, 1.773, 5.346], [-1.54, 4.438, 5.346], [-3.076, 1.779, 5.346], [-6.151, 1.77, 7.236], [-1.541, 4.434, 7.237], [-4.614, -0.882, 7.238], [-3.077, 1.783, 7.239], [-7.692, -0.882, 7.242], [-7.692, 2.665, 7.844], [-4.62, 2.672, 7.86], [-3.072, 0.008, 7.86], [-6.151, -0.005, 7.883], [-1.54, 2.659, 7.884], [-7.693, 2.662, 9.712], [-4.639, 2.683, 9.756], [-3.055, 0.02, 9.755], [-6.144, -0.015, 9.808], [-1.549, 2.648, 9.812], [-6.182, 1.778, 10.368], [-1.512, 4.442, 10.369], [-4.567, -0.873, 10.405], [-3.127, 1.791, 10.409], [-7.69, -0.929, 10.437], [-6.366, 1.787, 12.707], [-1.316, 4.454, 12.707], [-3.894, -0.854, 12.715], [-3.806, 1.794, 12.715], [-7.681, -1.404, 12.8], [-5.146, 3.146, 14.732], [-2.548, 0.479, 14.734], [-7.69, 0.483, 14.77], [-2.56, 3.135, 15.439], [-5.136, 0.466, 15.451], [-7.693, -2.183, 15.526], [-3.845, 1.808, 16.984], [-1.286, 4.454, 17.013], [-6.408, -0.852, 17.026], [-3.846, -0.854, 17.756], [-1.287, 1.793, 17.764], [-6.405, 1.806, 17.764], [-5.123, 0.474, 19.846], [-2.563, 3.141, 19.851], [-7.691, -2.193, 19.85], [-2.566, 0.468, 19.851], [-7.689, 0.466, 19.848], [-5.127, 3.139, 19.848]]}, "structure_relaxed_in_r2scan": {"lattice_angstrom": [[0.0, 5.329, 0.0], [-7.692, -2.664, 0.0], [-1.688, 0.801, 37.38]], "species": ["Hf", "Hf", "Hf", "Si", "Si", "Si", "Si", "Si", "Si", "Hf", "Hf", "Hf", "C", "C", "C", "C", "C", "Si", "Si", "Si", "Si", "Si", "C", "C", "C", "C", "C", "Si", "Si", "Si", "Si", "Si", "C", "C", "C", "C", "C", "Si", "Si", "Si", "Si", "Si", "C", "C", "C", "C", "C", "Si", "Si", "Si", "Si", "Si", "C", "C", "C", "C", "C", "Si", "Si", "Si", "Si", "Si", "C", "C", "C", "C", "C", "Si", "Si", "Si", "Si", "Si", "C", "C", "C", "C", "C", "Si", "Si", "Si", "Si", "Si", "C", "C", "C", "C", "C", "Si", "Si", "Si", "Si", "Si", "C", "C", "C", "C", "C", "Si", "Si", "Si", "Si", "Si", "Si", "Si", "Si", "Si", "Si", "Hf", "Hf", "Hf", "Si", "Si", "Si", "Si", "Si", "Si", "Hf", "Hf", "Hf", "Si", "Si", "Si", "Si", "Si", "Si"], "cartesian_positions_angstrom": [[-7.285, 1.001, -15.396], [-2.166, 1.003, -15.403], [-4.728, 3.657, -15.416], [-7.28, -1.65, -14.634], [-2.165, 3.668, -14.626], [-4.717, 0.986, -14.583], [-0.871, -0.298, -13.143], [-3.465, 2.416, -13.119], [-5.99, -0.385, -13.084], [-0.915, 2.381, -12.276], [-6.028, 2.261, -12.304], [-3.37, -0.204, -12.212], [-1.566, 0.951, -10.432], [-4.624, 0.896, -10.441], [-7.67, 0.859, -10.414], [-3.059, 3.629, -10.409], [-6.164, -1.862, -10.322], [-3.093, 1.838, -9.809], [-1.508, 4.48, -9.805], [-4.66, -0.906, -9.766], [-7.661, -0.926, -9.735], [-6.157, 1.712, -9.682], [-3.087, 1.802, -7.894], [-1.526, 4.462, -7.89], [-4.617, -0.88, -7.865], [-0.003, 1.776, -7.848], [-6.152, 1.756, -7.82], [-3.071, 0.018, -7.263], [-1.545, 2.68, -7.254], [-4.612, 2.671, -7.234], [-0.004, 5.329, -7.225], [-6.152, -0.011, -7.212], [-6.153, -0.002, -5.328], [-3.075, 0.006, -5.356], [-4.612, 2.669, -5.34], [0.0, 0.002, -5.335], [-1.539, 2.669, -5.35], [-0.002, 1.778, -4.717], [-4.611, -0.885, -4.719], [-6.151, 1.78, -4.717], [-1.54, 4.444, -4.723], [-3.075, 1.778, -4.723], [0.0, 1.776, -2.831], [-4.615, -0.888, -2.831], [-6.153, 1.776, -2.831], [-1.538, 4.441, -2.831], [-3.077, 1.776, -2.831], [-1.538, 0.888, -2.204], [-6.153, -1.776, -2.204], [0.0, 3.553, -2.204], [-3.077, 3.553, -2.204], [-4.615, 0.888, -2.204], [-1.538, 0.888, -0.317], [-6.153, -1.776, -0.317], [0.0, 3.553, -0.317], [-3.077, 3.553, -0.317], [-4.615, 0.888, -0.317], [-6.153, 0.0, 0.314], [-3.077, 0.0, 0.314], [-4.615, 2.664, 0.314], [0.0, 0.0, 0.314], [-1.538, 2.664, 0.314], [-6.153, 0.0, 2.206], [-3.077, 0.0, 2.206], [-4.615, 2.664, 2.206], [0.0, 0.0, 2.206], [-1.538, 2.664, 2.206], [-1.538, 0.888, 2.831], [-6.153, -1.776, 2.831], [0.0, 3.553, 2.831], [-3.077, 3.553, 2.831], [-4.615, 0.888, 2.831], [-1.538, 0.888, 4.724], [-6.155, -1.776, 4.724], [0.0, 3.555, 4.716], [-3.079, 3.554, 4.717], [-4.614, 0.889, 4.717], [-0.0, 1.784, 5.348], [-4.615, -0.885, 5.346], [-6.152, 1.773, 5.344], [-1.54, 4.437, 5.344], [-3.077, 1.78, 5.345], [-6.151, 1.772, 7.23], [-1.538, 4.436, 7.23], [-4.61, -0.881, 7.236], [-3.077, 1.783, 7.235], [-7.69, -0.879, 7.24], [-7.691, 2.666, 7.842], [-4.62, 2.672, 7.859], [-3.067, 0.009, 7.858], [-6.146, -0.003, 7.881], [-1.542, 2.661, 7.881], [-7.689, 2.663, 9.702], [-4.633, 2.68, 9.75], [-3.049, 0.018, 9.749], [-6.136, -0.01, 9.804], [-1.549, 2.654, 9.805], [-6.179, 1.784, 10.368], [-1.507, 4.448, 10.366], [-4.56, -0.879, 10.404], [-3.123, 1.785, 10.41], [-7.687, -0.923, 10.418], [-6.367, 1.811, 12.706], [-1.329, 4.479, 12.708], [-3.888, -0.867, 12.709], [-3.829, 1.754, 12.711], [-7.702, -1.364, 12.768], [-5.124, 3.134, 14.733], [-2.568, 0.452, 14.744], [-7.689, 0.494, 14.763], [-2.551, 3.109, 15.432], [-5.138, 0.463, 15.468], [-7.69, -2.174, 15.509], [-3.844, 1.815, 16.994], [-1.287, 4.442, 17.009], [-6.414, -0.866, 17.036], [-3.846, -0.854, 17.795], [-1.287, 1.796, 17.801], [-6.41, 1.788, 17.793], [-5.126, 0.468, 19.889], [-2.563, 3.137, 19.89], [-7.693, -2.2, 19.886], [-2.569, 0.469, 19.878], [-7.687, 0.462, 19.882], [-5.128, 3.128, 19.873]]}}], "notes_on_the_results": {"notes": ["the chemical potentials given are in the middle of the range that the two crystals allow; the search could add or remove atoms at those, as if from a reservoir, and the interface energy includes what that gained; had the two crystals been their only source, with pure elements left over, the same cells would give about 1.8 J/m², or less if those elements reacted in turn"]}, "run_times": ["structure search with the learned potential PET-MAD (125 atoms): 897 s on 16 vCPUs (AMD EPYC).", "r²SCAN relaxation in our DFT code (125 atoms): 90 s on 16 vCPUs (AMD EPYC).", "r²SCAN single point in our DFT code (125 atoms): 266 s on 16 vCPUs (AMD EPYC)."]}